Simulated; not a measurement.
{"material": "amorphous LaScO₃ on GaN", "family": "amorphous insulators on GaN and silicon carbide", "design": {"channel": "GaN", "host": "La", "guest": "Sc", "share": 0.5, "nitrogen": 0}, "what": "one cell of amorphous LaScO₃", "formula": "La20Sc20O60", "method": "Quenched from the melt with the learned potential PET-MAD, which also gave the vibrations, and relaxed with its cell in r²SCAN (our DFT code). The gap with vibrations is from one snapshot, so its difference from the gap at rest is noisy. A gap is at Γ. It passes over one filled level for every 20 anions, and up to as many empty ones that are spread over fewer than ten atoms. The optical permittivity is from r²SCAN in VASP.", "check_against_measurements": {"summary": "Barriers for holes were compared with 18 photoemission values from three groups, mostly of simple oxides on GaN. A change of insulator within one group's values was 0.63 eV off, against 1.03 eV for predicting no change, but among the metal oxides alone it was hardly better than predicting no change. Barriers for electrons failed the same check (1.6 eV off, no better than no change), and oxynitrides, the interface's own dipole and the other properties are unchecked.", "properties": {"barrier for holes": {"bar": "missed, with an error in a change of 0.63 eV, where 0.5 was allowed and predicting no change gives 1.03", "least_change_taken_as_resolved": "0.65 eV"}}, "failed": {"barrier for electrons": "an error in a change of 1.63 eV, against a bar of 0.50 and 1.60 for predicting no change"}}, "known_limit": "Against 12 measured cases on GaN and SiC, ten of this method's conduction edges were within about 0.8 eV, as often high as low. MgO's was about 3 eV too low, and that of an oxide of Al and Ti 1.5 eV too high. So a change in the barrier for electrons between insulators was no better than predicting none.", "caveats": ["By our own rule, a cell is partly crystallised if its cations' strongest Bragg peak is over half a perfect crystal's. Glassy ones have 0.15 to 0.4 of it, and some lie between.", "The hybrid's gaps of these glasses can miss those of real films by about 2 eV either way. Silica's is 9.9 eV against a measured 8.9 (Afanas'ev and Stesmans, 2000), and MgO's barriers on GaN are 2.3 eV for holes and 0.1 for electrons, against a measured 1.2 and 2.8 (Supardan and colleagues, 2019)."], "quench_ps": 14.1, "partly_crystallised": false, "density_g_cm3": 5.031, "optical_permittivity_zz": 4.118, "gap_ev": {"r2scan": 3.814, "hse06": 4.822, "dielectric_dependent_pbe0": 5.505, "dielectric_dependent_pbe0_with_vibrations": 5.337}, "cations": {"La": {"anions_around": 6.55, "median_bond_angstrom": 2.476}, "Sc": {"anions_around": 5.55, "median_bond_angstrom": 2.087}}, "largest_force_left_ev_angstrom": 0.039, "structure_from_learned_potential": {"lattice_angstrom": [[11.551, 0.0, 0.0], [0.0, 11.551, 0.0], [0.0, 0.0, 11.551]], "sites_fractional": [["La", 0.4348, 0.4986, 0.9006], ["O", 0.7121, 0.7909, 0.6563], ["O", 0.6514, 0.9533, 0.5043], ["Sc", 0.5257, 0.1946, 0.275], ["La", 0.6702, 0.4699, 0.1453], ["Sc", 0.9415, 0.3243, 0.0484], ["Sc", 0.2432, 0.3134, 0.113], ["La", 0.2794, 0.6446, 0.5892], ["O", 0.1203, 0.3178, 0.6721], ["O", 0.6658, 0.2656, 0.1859], ["O", 0.1477, 0.8689, 0.9606], ["La", 0.8484, 0.8757, 0.5212], ["O", 0.7547, 0.7404, 0.8788], ["Sc", 0.4353, 0.1212, 0.5413], ["O", 0.7209, 0.4624, 0.3684], ["Sc", 0.2956, 0.3304, 0.6212], ["La", 0.4918, 0.1206, 0.8241], ["O", 0.2403, 0.0367, 0.5075], ["La", 0.5942, 0.9226, 0.3061], ["Sc", 0.0556, 0.8631, 0.7964], ["O", 0.7994, 0.7125, 0.3985], ["O", 0.1915, 0.6901, 0.1631], ["Sc", 0.1279, 0.702, 0.9955], ["O", 0.4568, 0.5232, 0.3627], ["Sc", 0.9633, 0.6277, 0.6858], ["La", 0.3927, 0.6629, 0.2052], ["O", 0.96, 0.8002, 0.6625], ["O", 0.2083, 0.9469, 0.2896], ["Sc", 0.8779, 0.5507, 0.3817], ["La", 0.3531, 0.8201, 0.8599], ["La", 0.3405, 0.9915, 0.1234], ["O", 0.9836, 0.6403, 0.076], ["Sc", 0.7779, 0.9011, 0.8054], ["O", 0.5318, 0.0647, 0.1575], ["La", 0.8539, 0.7626, 0.2026], ["La", 0.7066, 0.1074, 0.0525], ["O", 0.6558, 0.1982, 0.4072], ["La", 0.9652, 0.1703, 0.703], ["O", 0.0907, 0.4083, 0.047], ["O", 0.0933, 0.0289, 0.7429], ["La", 0.6169, 0.7826, 0.0241], ["O", 0.3047, 0.3494, 0.9565], ["O", 0.2258, 0.4509, 0.2312], ["O", 0.1185, 0.5583, 0.6668], ["O", 0.0113, 0.6493, 0.3145], ["Sc", 0.3282, 0.9009, 0.4129], ["Sc", 0.0708, 0.5299, 0.1913], ["O", 0.4312, 0.9726, 0.67], ["O", 0.0181, 0.6781, 0.8549], ["O", 0.9399, 0.2589, 0.8837], ["O", 0.4111, 0.8586, 0.2682], ["O", 0.4172, 0.8047, 0.0465], ["Sc", 0.8628, 0.6119, 0.945], ["O", 0.6243, 0.5087, 0.8598], ["O", 0.5029, 0.5543, 0.0812], ["Sc", 0.6689, 0.6393, 0.7488], ["La", 0.6064, 0.6435, 0.4315], ["O", 0.8394, 0.5471, 0.774], ["O", 0.7524, 0.6422, 0.0829], ["O", 0.6421, 0.9669, 0.8915], ["O", 0.899, 0.1749, 0.1381], ["O", 0.632, 0.2343, 0.9143], ["O", 0.8218, 0.4349, 0.9993], ["O", 0.5744, 0.1747, 0.635], ["O", 0.2182, 0.831, 0.7066], ["O", 0.2355, 0.4493, 0.4924], ["Sc", 0.2486, 0.0106, 0.676], ["O", 0.4142, 0.2916, 0.4872], ["La", 0.6135, 0.3639, 0.5291], ["La", 0.7528, 0.3623, 0.8163], ["O", 0.9204, 0.9436, 0.8974], ["La", 0.0268, 0.0183, 0.0545], ["O", 0.8153, 0.0228, 0.6774], ["La", 0.1531, 0.444, 0.8444], ["O", 0.5063, 0.7266, 0.7617], ["O", 0.6278, 0.5413, 0.6074], ["O", 0.3382, 0.4587, 0.7196], ["Sc", 0.3388, 0.4015, 0.3552], ["O", 0.6003, 0.7253, 0.2462], ["O", 0.3569, 0.0139, 0.9199], ["Sc", 0.1263, 0.7855, 0.2886], ["O", 0.448, 0.0566, 0.3826], ["O", 0.9995, 0.9002, 0.2188], ["O", 0.2592, 0.6192, 0.9122], ["O", 0.7922, 0.2705, 0.6143], ["Sc", 0.7206, 0.1132, 0.5572], ["O", 0.9333, 0.5203, 0.5356], ["O", 0.1691, 0.1506, 0.1351], ["La", 0.8384, 0.2582, 0.3273], ["O", 0.3323, 0.174, 0.6863], ["O", 0.3842, 0.2809, 0.2289], ["La", 0.0934, 0.0944, 0.3664], ["O", 0.0349, 0.2784, 0.4278], ["O", 0.228, 0.7531, 0.4273], ["O", 0.7304, 0.9159, 0.1424], ["Sc", 0.5481, 0.8532, 0.6259], ["O", 0.4584, 0.7807, 0.5005], ["O", 0.8942, 0.0697, 0.4406], ["Sc", 0.0705, 0.4135, 0.5341], ["O", 0.9261, 0.4341, 0.241]]}, "structure_after_r2scan": {"lattice_angstrom": [[11.766, -0.062, 0.108], [-0.062, 11.179, -0.06], [0.108, -0.06, 11.638]], "sites_fractional": [["La", 0.4499, 0.4821, 0.8791], ["O", 0.7134, 0.7894, 0.6652], ["O", 0.6501, 0.9433, 0.5005], ["Sc", 0.5223, 0.197, 0.2845], ["La", 0.6636, 0.476, 0.1506], ["Sc", 0.939, 0.3301, 0.0751], ["Sc", 0.2433, 0.3198, 0.108], ["La", 0.2759, 0.6533, 0.5889], ["O", 0.1195, 0.3172, 0.6664], ["O", 0.6672, 0.2676, 0.2016], ["O", 0.1482, 0.8704, 0.9497], ["La", 0.8503, 0.8702, 0.5087], ["O", 0.7614, 0.7288, 0.8775], ["Sc", 0.4415, 0.1259, 0.546], ["O", 0.7176, 0.4651, 0.3773], ["Sc", 0.2928, 0.3317, 0.6201], ["La", 0.5029, 0.1147, 0.8352], ["O", 0.2825, 0.037, 0.5391], ["La", 0.5833, 0.9138, 0.3005], ["Sc", 0.0599, 0.8502, 0.7868], ["O", 0.786, 0.7187, 0.3743], ["O", 0.1811, 0.7068, 0.1673], ["Sc", 0.1273, 0.7069, 0.9979], ["O", 0.4565, 0.5163, 0.3229], ["Sc", 0.9558, 0.6188, 0.6854], ["La", 0.3824, 0.6581, 0.1775], ["O", 0.9584, 0.7951, 0.6578], ["O", 0.2029, 0.965, 0.2953], ["Sc", 0.8722, 0.5582, 0.3786], ["La", 0.3573, 0.8112, 0.8611], ["La", 0.3355, 0.9983, 0.1316], ["O", 0.9841, 0.6437, 0.0771], ["Sc", 0.7866, 0.8985, 0.8031], ["O", 0.5318, 0.0649, 0.1627], ["La", 0.8691, 0.7818, 0.1925], ["La", 0.7174, 0.1064, 0.0657], ["O", 0.6404, 0.2016, 0.4255], ["La", 0.978, 0.1586, 0.622], ["O", 0.0904, 0.4104, 0.0528], ["O", 0.0996, 0.0373, 0.7463], ["La", 0.6176, 0.7756, 0.0153], ["O", 0.3012, 0.3508, 0.9512], ["O", 0.2295, 0.4603, 0.2281], ["O", 0.1106, 0.5577, 0.6597], ["O", 0.0111, 0.6494, 0.3193], ["Sc", 0.3245, 0.912, 0.4178], ["Sc", 0.0737, 0.5382, 0.1943], ["O", 0.4502, 0.954, 0.6989], ["O", 0.0238, 0.6647, 0.8533], ["O", 0.9446, 0.2375, 0.9191], ["O", 0.3953, 0.853, 0.2681], ["O", 0.4187, 0.8253, 0.0431], ["Sc", 0.8659, 0.6061, 0.9492], ["O", 0.6164, 0.4413, 0.7714], ["O", 0.5171, 0.555, 0.0494], ["Sc", 0.6721, 0.626, 0.7457], ["La", 0.5912, 0.6392, 0.4078], ["O", 0.8367, 0.5308, 0.7796], ["O", 0.7594, 0.6457, 0.0887], ["O", 0.6558, 0.9671, 0.8994], ["O", 0.9062, 0.1771, 0.1712], ["O", 0.6364, 0.2327, 0.9334], ["O", 0.8175, 0.4309, 0.0059], ["O", 0.5787, 0.1705, 0.6519], ["O", 0.2226, 0.8265, 0.7126], ["O", 0.2361, 0.4509, 0.4864], ["Sc", 0.2679, 0.0194, 0.708], ["O", 0.4185, 0.2993, 0.491], ["La", 0.614, 0.3758, 0.5676], ["La", 0.7763, 0.3289, 0.8245], ["O", 0.9312, 0.9347, 0.8896], ["La", 0.0704, 0.0774, 0.9469], ["O", 0.8198, 0.0223, 0.6744], ["La", 0.1548, 0.4532, 0.8456], ["O", 0.5219, 0.6895, 0.816], ["O", 0.6032, 0.582, 0.5913], ["O", 0.328, 0.4707, 0.7163], ["Sc", 0.3376, 0.3983, 0.3498], ["O", 0.5779, 0.7166, 0.2234], ["O", 0.3265, 0.0258, 0.8959], ["Sc", 0.1217, 0.7943, 0.3106], ["O", 0.4506, 0.0558, 0.3846], ["O", 0.9809, 0.9012, 0.3188], ["O", 0.2627, 0.6188, 0.927], ["O", 0.7981, 0.2725, 0.6126], ["Sc", 0.7157, 0.1087, 0.5626], ["O", 0.9283, 0.5228, 0.5307], ["O", 0.1671, 0.1532, 0.1197], ["La", 0.8171, 0.2689, 0.3477], ["O", 0.3512, 0.1875, 0.6993], ["O", 0.3747, 0.2682, 0.2278], ["La", 0.0542, 0.099, 0.3014], ["O", 0.0305, 0.2657, 0.4442], ["O", 0.2165, 0.7661, 0.4423], ["O", 0.7289, 0.9152, 0.149], ["Sc", 0.5573, 0.8463, 0.6175], ["O", 0.4494, 0.7826, 0.5014], ["O", 0.8706, 0.0819, 0.454], ["Sc", 0.0735, 0.422, 0.5313], ["O", 0.9252, 0.4356, 0.2426]]}, "run_times": ["r²SCAN and HSE06 on the channel's crystal in our DFT code (4 atoms): 11 s on 16 vCPUs (Intel Xeon).", "melt, quench and vibrations of the glass with PET-MAD, 6 runs (100 atoms): 2,043 to 2,118 s each on 4 vCPUs (AMD EPYC).", "r²SCAN relaxation of the glass in our DFT code, 6 runs (100 atoms): 109 to 695 s each on 16 vCPUs (AMD EPYC, Intel Xeon).", "levels of the glass in our DFT code, once with HSE06 and twice with dielectric-dependent PBE0, 6 runs (100 atoms): 292 to 590 s each on 16 vCPUs (AMD EPYC, Intel Xeon).", "melt and quench of the insulator on the channel with PET-MAD, 10 runs (282 atoms): 1,268 to 2,805 s each on 16 vCPUs (AMD EPYC).", "r²SCAN relaxation of the stack in our DFT code, 10 runs (372 atoms): 498 to 1,665 s each on 16 vCPUs (Intel Xeon)."]}